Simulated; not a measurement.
{"formula": "Ni3Si", "space_group": "I4/mmm", "property": "relaxed structure and formation energy", "method": {"name": "r²SCAN", "program": "dft", "known_error": "On alloys and other crystals with few anions or none in our tests, it missed measured formation enthalpies by 0.05 eV per atom and volumes by 1.5% on average. Its competing phases and elements may have used any of our builds. Put on one zero, their energies agreed within 0.13 meV per atom in nine of ten, but about one magnetic run in fifty ended in another state."}, "notes": ["A learned potential took the relaxation's first steps, and DFT finished it. No distortion of lower symmetry was looked for, except any that an order of spins or orbitals brings, so the crystal may be unstable against one.", "The hull is built from a list of measured and predicted phases of these elements, in the same method. Most of those were relaxed by a learned potential and then loosely by DFT, which in a few left the potential's cell as it was.", "In our tests the cohesive energies of 22 transition metals missed by 0.4 eV per atom on average, and a compound carries its elements' errors in proportion.", "The states at the Fermi level are averaged over about 0.1 eV.", "A label such as Ni1 counts that element's sites, in the structure's order.", "The formation energy is relative to ferromagnetic fcc Ni and diamond Si."], "structure": {"cell": {"a": 3.545, "c": 6.647}, "sites": [["Ni", "2a", 0, 0, 0], ["Ni", "4d", 0, 0.5, 0.25], ["Si", "2b", 0, 0, 0.5]], "relaxed_in": "r²SCAN", "before_relaxation": {"source": "a calculated one from the Alexandria database", "space_group": "I4/mmm", "cell": {"a": 3.584, "c": 6.726}, "sites": [["Ni", "2a", 0, 0, 0], ["Ni", "4d", 0, 0.5, 0.25], ["Si", "2b", 0, 0, 0.5]]}}, "values": {"formation_energy_eV_per_atom": -0.39, "energy_above_hull_meV_per_atom": 47, "cohesive_energy_eV_per_atom": 5.05, "band_gap_eV": 0.0, "states_at_fermi_level_per_eV_per_atom": 0.5, "unenhanced_sommerfeld_coefficient_mJ_per_K2_per_mol_of_atoms": 1.18, "density_g_per_cm3": 8.12, "volume_Å3_per_atom": 10.44, "magnetic_order": "none", "dimensions_of_bonding": 3, "is_polar": false, "nearest_neighbours_Å": {"Ni–Ni": 2.43, "Ni–Si": 2.43}, "neighbours": {"Ni1": "8 Ni at 2.43 Å and 4 Si at 2.51 Å [cuboctahedron]", "Ni2": "8 Ni (4 at 2.43 and 4 at 2.51 Å) and 4 Si at 2.43 Å [cuboctahedron]", "Si": "12 Ni (8 at 2.43 and 4 at 2.51 Å) [cuboctahedron]"}, "shortest_distances_of_other_pairs_Å": {"Si–Si": 3.54}, "lowest_mixture_of_other_formulas": [{"formula": "Ni31Si12", "space_group": "P321", "share_of_atoms": 0.896, "formation_energy_eV_per_atom": -0.466, "structure_is_from": "the Materials Project"}, {"formula": "Ni", "share_of_atoms": 0.104}], "energy_above_that_mixture_meV_per_atom": 28}, "measured": ["Measured on Ni3Si (Pm-3m): band gap 0 eV (metallic, no gap).", "Measured on Ni3Si (cubic, Pm-3m): density 7.9 g/cm³.", "Measured on Ni3Si (Cu3Au type, Pm-3m): density 7.905 g/cm³.", "Measured on Ni3Si (β', cubic, Pm-3m): formation enthalpy -35.5 kcal/mol.", "Measured on Ni3Si (Pm-3m): formation enthalpy -149 kJ/mol (298 K)."], "notes_on_the_results": {"notes": ["The crystal lies 47 meV per atom above another structure of this formula, one from the Materials Project in space group Pm-3m. That structure has a formation energy of −0.437 eV per atom and 10.4 Å³ per atom, and is listed with 4 atoms in its primitive cell. On its own mesh of k-points, that structure's gap is zero in r²SCAN. The Materials Project or the COD lists a sample in that space group.", "No lower state came from starting with parallel spins."]}, "run_times": {"relaxation_and_ground_state": ["The learned potential PET-OMat, first guess at the structure, which DFT may not use (4 atoms): 10 s on 4 vCPUs (AMD EPYC).", "r²SCAN single point, 4 runs (4 atoms): from 5 s (800 k-points, light settings) to 8 s (800 k-points, spin-polarised, light settings) on 4 vCPUs (AMD EPYC), summing to 27 s.", "r²SCAN relaxation (4 atoms, 864 k-points, 5 steps): 9 s on 4 vCPUs (AMD EPYC).", "r²SCAN relaxation (4 atoms, 5,488 k-points, 6 steps): 12 s on 16 vCPUs (AMD EPYC).", "r²SCAN single point with band energies (4 atoms, 1,024 k-points, bands at 399 k-points): 12 s on 4 vCPUs (AMD EPYC).", "Together these used 7.1 vCPU-minutes."]}}